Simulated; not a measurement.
{"series": "interstitial Na in a stack of SiO₂ on the polar faces of 4H-SiC, by its depth at interface 2, the C face, (000-1), of 4H-SiC under SiO₂", "what_changes": "its depth, and with it the local bonds and strain, and the potential of any built-in field, which in a glass is an accident of this small cell", "about": "These values are gathered from the members' own records, and the series may have further members that aren't given here. A pair of members is compared in the methods that have both. The methods disagree on it if two put it in opposite orders, each by more than any stated margin, and it's otherwise too close to tell if one is within that margin. Signs are counted likewise. A percentage is null where the mean size is within the margin. Agreement between methods doesn't show that they're right.", "quantities": [{"quantity": "the formation energy of charge +1, in eV, with atoms exchanged with their elements and the Fermi level at the valence edge of 4H-SiC", "methods_and_checks": ["Plane-wave PAW DFT, with waves that fade out about a cutoff of 510 eV and end at 561, the one k-point (¼, ¼, ¼) and 0.01 eV of Gaussian smearing. The meta-GGA r²SCAN and the screened hybrid HSE06 each relaxed all the atoms, at a fixed lattice. Each cell is a periodic stack of 200 to 350 atoms or so, and a charge's images are corrected for in a model of layered dielectrics. Each charge has the lowest form that a search found near that site with the charge kept at the defect. Where a level lies outside the stack's gap, one of its charges is only metastable, and may lie several eV over a form that gives its carrier to the bands. A layer's band edges are calculated apart, in the same functional on a k-mesh, and lined up by the potential at its inner atoms. They are the bulk material's, and lack a thin layer's confinement, though a monolayer's are those of the lone sheet. A crystal's have r²SCAN's shift from spin–orbit coupling, which nothing else has, and a glass's lie in the tails of its bands. Against 10 measured levels of dangling bonds at Si and SiC under SiO₂, HSE06 was 0.58 eV off on average (28% of the gap). That failed our check, as it did no better between like cases than predicting no change. On Si its +1/0 levels were on average 0.31 eV too low (28%), and its 0/−1 levels 0.13 eV too high (12%). On SiC those of a C adatom over a second-layer C, which may not be the measured centre, were 2.01 eV too high (62%). On the hollow site, which was tried afterwards, its +1/0 level was 0.43 eV too low (13%), and its 0/−1 level 0.92 eV too high (28%). Against 46 measured levels of main-group defects in bulk crystals, placed in the middle of such stacks' channels, HSE06 gave a value for 43, and was 0.13 eV off on average (7% of the gap). That missed our marks, but beat predicting no change between like cases. Against 24 measured levels of transition metals placed likewise, HSE06 was 0.18 eV off on average (13% of the gap). That passed our check. Against 9 measured levels in insulators, which are less surely assigned, HSE06 gave a value for 7, and was 0.54 eV off on average (8% of the insulator's calculated gap), mostly too low. That missed our marks, but beat predicting no change between like cases. Against 36 measured valence offsets at insulators, HSE06 was 0.73 eV off on average (36% of their size), mostly too low. That missed our marks, but beat predicting no change between like cases. HSE06's isotropic hyperfine couplings were a median of 22% from 9 measured ones. That missed our marks, but beat predicting no change between like cases."], "members": [{"member": "4.5 Å into the amorphous SiO₂ from interface 1, the Si face, (0001), of 4H-SiC under SiO₂ (started beside O270)", "note": "Its own record counts from the other face of 4H-SiC, whose edge differs by +0.25 eV in HSE06.", "HSE06": -3.43, "HISS": -3.83, "r²SCAN": -3.18}, {"member": "4.1 Å into the amorphous SiO₂ from interface 2, the C face, (000-1), of 4H-SiC under SiO₂ (started beside O256)", "note": "In HSE06 these atoms have left their sites in the clean stack, by up to 1.7 Å: in charge −1, O256. The energies and levels of such a charge include that rearrangement. In charge 0 the atoms ended in different forms in HSE06 and r²SCAN, so part of their difference is one of structure. In HSE06's charge 0 and −1 the defect's rebonding has left C3 short of a bond, about 5 Å away and 1.0 Å into the 4H-SiC from interface 2, the C face, (000-1), of 4H-SiC under SiO₂. In charge 0 an unpaired electron is centred there. In HSE06's charge 0 the defect's rebonding has left C32 short of a bond, about 6 Å away and 3.2 Å into the 4H-SiC from interface 2, the C face, (000-1), of 4H-SiC under SiO₂. A carrier on such an atom counts as staying at the defect, but the place given and the model of the images don't follow it there. In HSE06's charge 0 and −1 one of the interface's own C–O bonds has broken (C3–O256), which takes up to two electrons. A level that breaks it may be the stack's own, and not the defect's. ", "HSE06": -3.21, "HISS": -3.58, "r²SCAN": -2.97}, {"member": "3.9 Å into the amorphous SiO₂ from interface 2, the C face, (000-1), of 4H-SiC under SiO₂ (started beside O275)", "HSE06": -3.46, "HISS": -3.84, "r²SCAN": -3.21}, {"member": "3.9 Å into the amorphous SiO₂ from interface 2, the C face, (000-1), of 4H-SiC under SiO₂ (started beside C8)", "HSE06": -3.46, "HISS": -3.84, "r²SCAN": -3.21}, {"member": "4.8 Å into the 4H-SiC from interface 2, the C face, (000-1), of 4H-SiC under SiO₂ (started beside C69)", "HSE06": 4.11, "HISS": 3.88, "r²SCAN": 4.4}], "agreement": {"margin": 0.05, "all methods": {"on_each_member's_sign": {"agree": 5, "disagree": 0}, "on_each_pair's_order": {"agree": 7, "disagree": 0, "too_close_to_tell": 3}}, "HISS against HSE06": {"on_each_member's_sign": {"agree": 5, "disagree": 0}, "on_each_pair's_order": {"agree": 7, "disagree": 0, "too_close_to_tell": 3}, "mean_difference": -0.352, "mean_absolute_difference_as_percent_of_the_mean_size": 10.0, "mean_absolute_difference_in_changes_between_members_as_percent_of_their_mean_size": 2.3}, "r²SCAN against HSE06": {"on_each_member's_sign": {"agree": 5, "disagree": 0}, "on_each_pair's_order": {"agree": 7, "disagree": 0, "too_close_to_tell": 3}, "mean_difference": 0.256, "mean_absolute_difference_as_percent_of_the_mean_size": 7.2, "mean_absolute_difference_in_changes_between_members_as_percent_of_their_mean_size": 0.6}}}]}